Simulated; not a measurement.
{"formula": "AgFe(SeO4)2", "space_group": "C2/m", "property": "lattice thermal conductivity", "of": {"temperature_K": 600}, "method": {"name": "the phonons' Boltzmann equation with three-phonon, four-phonon and isotope scattering but none by spins, and wave-like tunnelling between branches, on forces from r²SCAN+U", "program": "The DFT code, phono3py 4.13 and FourPhonon 1.3, with our own scripts for the force constants", "known_error": "In our tests near 300 K, some in PBEsol, crystals that were too anharmonic for this method or had imaginary modes came out at 0.3 to 4 times the measured value."}, "notes": ["The crystal is taken as perfectly ordered, and any mixing of its elements on one kind of site, as in a solid solution, would usually lower the conductivity, and greatly if their masses differ widely.", "An element's sites are numbered in the order in which the structure lists them.", "Wavevectors q are in the reciprocal axes of the conventional cell.", "The remaining notes are on the crystal's structure and ground state.", "In our tests on oxides, the gap in r²SCAN with a U missed measured ones by 0.5 eV on average, and was about as often too wide as too narrow.", "r²SCAN+U can choose the wrong magnetic order, or give one to a crystal that really has none."], "caution": "Some of these results are doubtful; see the notes after them.", "values": {"conductivity_W_per_m_K": null}, "structure": {"cell": {"a": 8.275, "b": 5.476, "c": 7.268, "beta": 88.72}, "sites": [["Ag", "2a", 0, 0, 0], ["Fe", "2c", 0, 0, 0.5], ["Se", "4i", 0.3614, 0, 0.2785], ["O", "4i", 0.2358, 0, 0.4581], ["O", "4i", 0.28, 0, 0.0791], ["O", "8j", 0.0206, 0.2546, 0.7022]], "relaxed_in": "r²SCAN+U (U = 2.5 eV on Fe)", "starting_structure": "a calculated one, made by putting other elements into a structure from the Materials Project or the Crystallography Open Database and relaxing it with the learned potential PET-OMat"}, "ground_state": {"method": "r²SCAN+U", "program": "dft", "energy_above_hull_meV_per_atom": 0, "magnetic_order": "antiferromagnetic"}, "notes_on_the_results": {"notes": ["The conductivity isn't settled, since the calculation gives its phonons a mean width of 14.7% of their frequencies, which is too wide for the method, whose limit is 8%. That width may be the method's error, since the crystal has stiff bonds, with phonons up to 947 cm⁻¹, and where such bonds swing, as in a molecular ion, this method can overstate four-phonon scattering. Without four-phonon scattering, whose calculated rates are unsure once they are so high, the mean width would be 7.2%. The fitted force constants give no imaginary phonon.", "The solution itself came to 0.89 W/(m K), as a mean over directions. That and the figures below may be far off, and count as no values. In our tests, crystals that were too anharmonic mostly came out at 0.4 to 0.9 times their measured conductivities, but CuI at 4 times. The force constants were fitted to the forces in 58 randomly displaced supercells, with Born charges found by perturbation theory with PBEsol+U, on the crystal as relaxed in that, with a U of 3.5 eV on Fe.", "By direction, the solution came to 0.84 W/(m K) along a, 1.12 along b and 0.71 along c, and its principal values are 0.65, 0.89 and 1.12. The lowest lies 29° from the normal to a and b.", "The forces are those of the antiferromagnetic state that was calculated, at 0 K. Its spins then have less symmetry than the crystal, so the fit averages the force constants over their domains, and misses the harmonic forces by 0.6%. Heat that the spins carry is left out, and so is their scattering of phonons. That scattering would lower the lattice's part, above all where the spins are disordered. In our test at 300 K, MnF₂, MnO and MnTe, and NiO and Fe₂O₃ with a U, came out at 0.7 to 1.4 times their measured conductivities, but Cr₂O₃ at 3.4 times.", "The heat capacity is 2.75 MJ/(m³ K). In displacements as large as classical thermal motion's, the cubic forces are 23% of the harmonic ones. The strongest bonds set that figure, which says little of a loosely held atom. Over all the modes, most of which carry little heat, the phonons' widths are on average 14.7% of their frequencies, and would be 7.2% without four-phonon scattering. Four-phonon collisions make 41% of the scattering of those that carry the heat.", "Half of the heat is carried by phonons below 86 cm⁻¹, and nine tenths below 391, in a spectrum that reaches 947 and whose widest gap runs from 498 to 757. Half is carried by free paths of over 0.61 nm, in modes that hold 4.9% of the heat capacity. Half is carried by phonons that are faster than 1.9 km/s, and half by those that live longer than 0.31 ps. These medians follow whichever modes still carry the heat, so more scattering can raise them.", "By frequency, in steps of 100 cm⁻¹ from zero, the shares of the heat are 55, 20, 8, 7, 4, 0, 0 and 2%, with 4% above 800. By branch, counted from the lowest at each wavevector, the first 6 carry 12, 18, 12, 6, 5 and 3%, and the other 30 together 44%.", "These are the 8 modes with the largest shares of the heat on this mesh of 630 wavevectors, each with its number of equivalent wavevectors, its frequency, speed and lifetime, and their joint share: branch 3 at q = (1/5, 0, 0), ×2, 34 cm⁻¹, 4.3 km/s, 3.6 ps, 3.5%; branch 2 at q = (0, 1/9, 0), ×2, 19 cm⁻¹, 2.8 km/s, 10 ps, 3.3%; branch 2 at q = (1/5, 1/9, 0), ×4, 27 cm⁻¹, 2.4 km/s, 3.4 ps, 1.6%; branch 3 at q = (0, 0, 1/7), ×2, 25 cm⁻¹, 4.0 km/s, 2.3 ps, 1.4%; branch 2 at q = (0, 1/9, 1/7), ×4, 23 cm⁻¹, 2.3 km/s, 3.9 ps, 1.4%; branch 2 at q = (1/5, 0, 0), ×2, 20 cm⁻¹, 2.1 km/s, 5.4 ps, 1.3%; branch 2 at q = (0, 0, 1/7), ×2, 15 cm⁻¹, 2.5 km/s, 4.5 ps, 1.1%; branch 1 at q = (0, 1/9, 0), ×2, 14 cm⁻¹, 2.3 km/s, 4.5 ps, 1.0%. The modes nearest Γ also stand for the longer waves that the mesh misses, so their shares, and those of the lowest frequencies, depend on the mesh. The four-phonon rates are sampled at random, so the lifetime and share of a mode that is scattered mostly that way can be far off.", "It would be 40% higher without four-phonon scattering, the same with one isotope of each element, and the same by relaxation times, which treat every collision as resisting the flow. Tunnelling between modes gives 62% of it, or 0.55 W/(m K), which is left out of the shares of the heat above. Our own correction for the longest sound waves, which phono3py's mesh samples poorly, gives 4% of the conductivity. In grains of 100 nm, whose walls scatter every phonon, it is 0.87 W/(m K), or 98% as much. That includes 0.55 W/(m K) of tunnelling, which was calculated again with the walls' scattering added to the modes' widths. Of the heat in those grains, tunnelling aside, half is carried below 90 cm⁻¹ and nine tenths below 398, and the lowest three branches carry 39%. With tunnelling, the conductivity within such a grain is 0.82 W/(m K) along a, 1.10 along b and 0.70 along c. Tunnelling isn't calculated again for the mean values without four-phonon scattering and with one isotope of each element, but is held at 0.55 W/(m K).", "By the fitted force constants, the lowest optical mode at Γ is 45 cm⁻¹, moving the atoms mostly along b, with 72% of its kinetic energy on Ag and 15% on O; and the lowest mode of the waves that double the cell, at q = (0, 0, 1/2), is 24 cm⁻¹, moving the atoms mostly along b, with 70% of its kinetic energy on Ag and 30% on O (20% on O3). Under 40 cm⁻¹ the fit can be off by tens of cm⁻¹, and can hide a weak instability. A mode can be low because its atoms are heavy, so these shares needn't show which atom is held most loosely.", "At 600 K its phonons are strongly damped. Heat then also shifts their frequencies, which is left out, and can change the value by a third or more. The widths and the four-phonon share may be too high, and the conductivity too low, since the crystal has stiff bonds, with phonons up to 947 cm⁻¹, and where such bonds swing, as in a molecular ion, this method can overstate four-phonon scattering.", "A separate calculation of its harmonic spectrum, by frozen waves, found no imaginary mode at its own wavevectors."]}, "run_times": {"this_property": ["Drawing of randomly displaced supercells: 2 s on 4 vCPUs (AMD EPYC).", "r²SCAN+U single point, 62 runs (spin-polarised): from 22 s (96 atoms, 4 k-points) to 2.1 min (120 atoms, 12 k-points) on 16 vCPUs (AMD EPYC), summing to 52 min.", "PBEsol+U single point, 3 runs (24 atoms, spin-polarised): from 9 s (32 k-points) to 21 s (128 k-points) on 16 vCPUs (AMD EPYC), summing to 49 s.", "PBEsol+U relaxation, 2 runs (24 atoms, spin-polarised): 17 s (60 k-points, 2 steps) and 22 s (32 k-points, 8 steps) on 16 vCPUs (AMD EPYC).", "PBEsol+U single point with band energies, 2 runs (24 atoms, 120 k-points, spin-polarised): 31 s (bands at 76 k-points) and 42 s (bands at 208 k-points) on 16 vCPUs (AMD EPYC).", "PBEsol+U DFPT permittivity and Born charges with their ground state (24 atoms, 120 k-points, further k-points of its own for the field's response, spin-polarised): 2.1 min on 16 vCPUs (AMD EPYC).", "phono3py and FourPhonon, phonon Boltzmann transport with three-phonon scattering and randomly sampled four-phonon processes, after a fit of force constants to given forces (12 atoms, 630 three-phonon q-points): 7.5 min on 16 vCPUs (AMD EPYC).", "Together these used 17 vCPU-hours."]}}